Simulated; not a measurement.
{"formula": "CaSn(AsO4)2", "space_group": "C2/m", "property": "lattice thermal conductivity", "of": {"temperature_K": 300}, "method": {"name": "harmonic phonons by finite displacements in r²SCAN", "program": "Our DFT code for the forces and phonopy 4.13 for the interpolation, with our own scripts for the force constants and sums", "known_error": "In our tests of r²SCAN, 11 of 136 crystals with a measured structure had an imaginary mode, and in 7 crystals whose lowest mode was at 20i to 73i cm⁻¹, VASP's lay within 9 cm⁻¹ of it."}, "notes": ["Wavevectors q are in the reciprocal axes of the conventional cell.", "The values leave out spin–orbit coupling.", "The remaining notes are on the crystal's structure and ground state.", "The gap in r²SCAN is typically 20 to 30% too narrow, by our tests."], "caution": "Some of these results are doubtful; see the notes after them.", "values": {"conductivity_W_per_m_K": null}, "structure": {"cell": {"a": 8.125, "b": 5.541, "c": 7.226, "beta": 91.38}, "sites": [["Ca", "2a", 0, 0, 0], ["Sn", "2c", 0, 0, 0.5], ["As", "4i", 0.3638, 0, 0.7288], ["O", "4i", 0.2466, 0, 0.5331], ["O", "4i", 0.2788, 0, 0.9328], ["O", "8j", 0.0157, 0.2465, 0.2842]], "relaxed_in": "r²SCAN", "starting_structure": "a calculated one, made by putting other elements into a structure from the Materials Project or the Crystallography Open Database and relaxing it with the learned potential PET-OMat"}, "ground_state": {"method": "r²SCAN", "program": "our DFT code", "energy_above_hull_meV_per_atom": 36, "magnetic_order": "none"}, "notes_on_the_results": {"notes": ["No conductivity was calculated, since the Boltzmann equation needs every phonon to be real.", "There are imaginary modes at 1 of the 6 wavevectors that were calculated. The lowest calculated mode is 38i cm⁻¹ at q = (0, 0, 1/2). It has 56% of its kinetic energy on O and 44% on Ca, and moves the atoms mostly along b. So the crystal would distort at 0 K, unless zero-point motion prevents it. Heat can make such a structure stable, which harmonic phonons can't show."]}, "run_times": {"this_property": ["Our DFT code, r²SCAN single point, 27 runs (12 atoms, 128 k-points): 13 to 25 s each on 4 vCPUs (AMD EPYC), summing to 9.1 min.", "Our DFT code, r²SCAN single point, 74 runs (24 atoms, 64 k-points): 10 to 18 s each on 16 vCPUs (AMD EPYC), summing to 17 min.", "Our DFT code, r²SCAN DFPT permittivity and Born charges with their ground state (12 atoms, 64 k-points, further k-points of its own for the field's response): 13 s on 16 vCPUs (AMD EPYC).", "phonopy, phonon spectrum and thermal properties from given force constants (12 atoms): 8 s on 4 vCPUs (Intel Xeon).", "phonopy, phonon density of states from given force constants (12 atoms): 3 s on 4 vCPUs (Intel Xeon).", "Together these used 5.1 vCPU-hours."]}}